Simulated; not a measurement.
{"material": "ZrO2 with Sr on 3.12% of the cation sites, compensating vacancies on 1.56% of the O sites and uncompensated vacancies on 3.12% of the O sites, stress-free", "wanted": "its permittivity, stiffness and piezoelectric constants", "series": ["ZrO2 with 1 Sr on cation sites, 1 anion vacancy and n uncompensated anion vacancies, in a cell of 32 formula units, stress-free: the number n changes", "Fluorite oxides with 1 Sr on cation sites, 1 anion vacancy and 2 uncompensated anion vacancies, in a cell of 32 formula units, stress-free: the host changes", "ZrO2 with 1 X on cation sites, 1 anion vacancy and 2 uncompensated anion vacancies, in a cell of 32 formula units, stress-free: the element X changes"], "method": "Plane-wave PAW DFT in our DFT code, at 0 K, in a neutral periodic cell of 32 formula units, Zr31SrO61, with a smooth cutoff centred at 570 eV (510 in HSE06). Structures were searched with the learned potential PET-MAD, and relaxed on the forces of r²SCAN+rVV10. The cations are in one fixed quasi-random arrangement. Vacancies and guest anions are on the lowest sites that a search of each stress-free phase found. The search for the tetragonal phase leans against forms in which Hf and Zr lose their eighth bond, so such a form can lie lower. The cell's edges are relaxed and its angles held, but for the monoclinic one. Values in r²SCAN, PBEsol, LDA and HSE06 are each relaxed again in that functional, on its own lattice. Gaps are between the last filled and the first empty level on four k-points that include Γ, after a search for lower electronic states. Optical permittivities and Born charges are by perturbation theory, on k-points that our DFT code refines. The ions' harmonic response, the stiffness and the Berry phases are by finite differences on the k-point (¼, ¼, ¼), and in HSE06 on those four points.", "definitions": "Permittivities are relative and at fixed strain, stiffnesses are at fixed field, and piezoelectric constants are the proper ones. All are those of one domain, with no part from moving walls, hopping defects or a change of phase. Axes 1, 2 and 3 are x, y and z, which lie along or near each cell's a, b and c. In the polar phase a is the long axis, and c points along the polarisation as counted from the fluorite structure. The tetragonal phase has a cell like the fluorite's, and its fourfold axis is that of its largest shift, which is usually a. d33f is along c, with the plane across it clamped. A mean is a third of the trace. The effective polar frequency is that at which one vibration with all the Born charges' strength would give the ions' part of the permittivity. The shifts are means along axis 3, for a field or a strain along it, and linearity is tested only there. Coordinations are Hoppe's effective ones.", "known_errors": ["Mean errors of r²SCAN+rVV10 against measurements at room temperature, with marks that were set beforehand: monoclinic and polar fluorites' static permittivity, 17% on 4 values (mark 25%); bulk yttria-stabilised zirconia's static permittivity, 21% on 4 values (mark 20%) and 44% on 1 change with doping, which misses; doped tetragonal and cubic films' static permittivity, 41% on 6 values (mark 25%), which misses; yttria-stabilised zirconia's optical permittivity, 9% on 1 value (mark 10%).", "For HfO2 and its alloys alone, the sizes were off by these amounts: static permittivity −31 to +145% (8 values).", "For ZrO2 and its alloys alone, the sizes were off by these amounts: static permittivity −11 to +27% (6 values); optical permittivity +9% (1 value).", "Laboratories differ by up to about half on these permittivities. Stiffnesses, piezoelectric constants, strained films and uncompensated vacancies weren't checked against measurements.", "Against denser k-meshes, in one or two doped cells, the semilocal permittivities, stiffnesses and e33 moved by 0.2% at most, and the shears' e by under 2%, but the one k-point splits tetragonal HfO2's two equal principal values by up to 6%.", "In 16 polar cells VASP, along our DFT code's patterns of shifts, differed on average by 2.9% in the ions' part of ε33, 3.7% in e33 and 0.6% in C33.", "In 3 doped hafnias, the standard deviation between two or three quasi-random arrangements was 0 to 2% in the monoclinic phase's mean static permittivity, 1 to 5% in the polar one's, 18 to 39% in the tetragonal one's and 7 to 43% in e33.", "In 5 doped zirconias, the standard deviation between two or three quasi-random arrangements was 0 to 1% in the monoclinic phase's mean static permittivity, 1 to 10% in the polar one's, 2 to 7% in the tetragonal one's and 3 to 32% in e33."], "doubts": ["Some of these results are doubtful; see the notes after them."], "phases": {"polar orthorhombic (Pca2₁)": {"mean_static_permittivity": {"r²SCAN+rVV10": 26.0, "r²SCAN": 26.7, "PBEsol": 27.5, "LDA": 26.2, "HSE06": 25.7}, "static_permittivity_11_22_33": {"r²SCAN+rVV10": [21.9, 26.5, 29.7], "r²SCAN": [22.3, 27.5, 30.4], "PBEsol": [23.1, 28.4, 31.0], "LDA": [21.8, 26.6, 30.2], "HSE06": [21.5, 26.4, 29.0]}, "mean_optical_permittivity": {"r²SCAN+rVV10": 5.41, "r²SCAN": 5.38, "PBEsol": 5.96, "LDA": 5.96, "HSE06": 4.98}, "e33_C_per_m2": {"r²SCAN+rVV10": -1.89, "r²SCAN": -1.61, "PBEsol": -1.79, "LDA": -2.13, "HSE06": -1.44}, "e31_C_per_m2": {"r²SCAN+rVV10": -1.17, "r²SCAN": -1.38, "PBEsol": -0.97, "LDA": -0.55, "HSE06": -1.42}, "e32_C_per_m2": {"r²SCAN+rVV10": -1.78, "r²SCAN": -1.71, "PBEsol": -1.64, "LDA": -1.6, "HSE06": -1.56}, "e15_C_per_m2": {"r²SCAN+rVV10": -0.16, "r²SCAN": -0.21, "PBEsol": -0.14, "LDA": -0.03, "HSE06": -0.23}, "e24_C_per_m2": {"r²SCAN+rVV10": 0.66, "r²SCAN": 0.66, "PBEsol": 0.71, "LDA": 0.74, "HSE06": 0.58}, "d33_pm_per_V": {"r²SCAN+rVV10": -4.1, "r²SCAN": -2.9, "PBEsol": -4.2, "LDA": -5.9, "HSE06": -2.3}, "d31_pm_per_V": {"r²SCAN+rVV10": -0.7, "r²SCAN": -2.0, "PBEsol": -0.1, "LDA": 2.1, "HSE06": -2.6}, "d32_pm_per_V": {"r²SCAN+rVV10": -3.4, "r²SCAN": -3.1, "PBEsol": -3.3, "LDA": -3.3, "HSE06": -2.5}, "d15_pm_per_V": {"r²SCAN+rVV10": -2.0, "r²SCAN": -2.9, "PBEsol": -1.8, "LDA": -0.3, "HSE06": -3.3}, "d24_pm_per_V": {"r²SCAN+rVV10": 8.2, "r²SCAN": 8.4, "PBEsol": 9.5, "LDA": 9.5, "HSE06": 7.2}, "d33f_pm_per_V": {"r²SCAN+rVV10": -5.48, "r²SCAN": -4.59, "PBEsol": -5.37, "LDA": -6.26, "HSE06": -3.88}, "C11_C22_C33_GPa": {"r²SCAN+rVV10": [344, 351, 342], "r²SCAN": [326, 352, 348], "PBEsol": [334, 340, 331], "LDA": [363, 356, 339], "HSE06": [325, 368, 366]}, "C23_C13_C12_GPa": {"r²SCAN+rVV10": [118, 110, 138], "r²SCAN": [119, 103, 129], "PBEsol": [118, 112, 137], "LDA": [124, 129, 155], "HSE06": [124, 101, 128]}, "C44_C55_C66_GPa": {"r²SCAN+rVV10": [80, 78, 107], "r²SCAN": [79, 72, 102], "PBEsol": [75, 73, 102], "LDA": [78, 81, 109], "HSE06": [81, 71, 103]}, "Hill_bulk_and_shear_moduli_GPa": {"r²SCAN+rVV10": [196, 96], "r²SCAN": [192, 94], "PBEsol": [193, 91], "LDA": [208, 96], "HSE06": [195, 96]}, "gap_eV": {"r²SCAN+rVV10": 1.53, "r²SCAN": 1.55, "PBEsol": 1.24, "LDA": 1.2, "HSE06": 2.17}, "lattice_constants_A": {"r²SCAN+rVV10": [5.279, 5.064, 5.093], "r²SCAN": [5.293, 5.076, 5.108], "PBEsol": [5.263, 5.053, 5.08], "LDA": [5.219, 5.018, 5.04], "HSE06": [5.275, 5.061, 5.094]}, "what_explains_them_in_r²SCAN+rVV10": {"volume_per_cation_site_A3": 34.03, "density_g_per_cm3": 5.934, "by_element": {"Sr": {"coordination": 6.2, "bond_A": 2.443, "bader_charge_e": 1.59, "mean_born_charge_e": 2.81, "shift_against_O_pm_per_MV_per_cm": 1.03, "shift_against_O_pm_per_percent_of_strain": -2.71}, "Zr": {"coordination": 6.4, "bond_A": 2.14, "bader_charge_e": 2.61, "mean_born_charge_e": 5.25, "shift_against_O_pm_per_MV_per_cm": 1.07, "shift_against_O_pm_per_percent_of_strain": -1.36}, "O": {"coordination": 3.3, "bond_A": 2.142, "bader_charge_e": -1.35, "mean_born_charge_e": -2.71}}, "largest_shear_stress_that_the_held_shape_leaves_GPa": 0.2, "anions'_mean_polar_shift_A": 0.281, "vacancies'_and_guest_anions'_sites": [{"what": "anion vacancy", "bonded_sites": ["Zr", "Zr", "Zr", "Zr"], "nearest_dopant_A": 5.6, "nearest_vacancy_A": 4.2}, {"what": "anion vacancy", "bonded_sites": ["Zr", "Zr", "Zr", "Zr"], "nearest_dopant_A": 5.7, "nearest_vacancy_A": 3.9}, {"what": "anion vacancy", "bonded_sites": ["Sr", "Zr", "Zr"], "nearest_dopant_A": 2.0, "nearest_vacancy_A": 3.9}], "effective_polar_frequency_per_cm": 299, "ions'_part_of_the_permittivity_33": {"linear": 24.4, "between fields of ±1 MV/cm": 24.4}, "with_the_ions_clamped": {"e33_C_per_m2": 0.59, "C33_GPa": 401}, "ions'_part_of_e33_C_per_m2": {"linear": -2.48, "between strains of ±0.5%": -2.48}}}, "tetragonal (P4₂/nmc)": {"mean_static_permittivity": {"r²SCAN+rVV10": 47.2, "r²SCAN": 39.1, "PBEsol": 42.3, "LDA": 43.7, "HSE06": 34.2}, "static_permittivity's_principal_values": {"r²SCAN+rVV10": [21.5, 57.1, 63.0], "r²SCAN": [22.1, 38.6, 56.5], "PBEsol": [23.8, 38.5, 64.5], "LDA": [23.0, 53.7, 54.3], "HSE06": [21.5, 36.3, 44.7]}, "mean_optical_permittivity": {"r²SCAN+rVV10": 5.42, "r²SCAN": 5.4, "PBEsol": 6.04, "LDA": 6.05, "HSE06": 4.98}, "Hill_bulk_and_shear_moduli_GPa": {"r²SCAN+rVV10": [161, 55]}, "gap_eV": {"r²SCAN+rVV10": 1.39, "r²SCAN": 1.32, "PBEsol": 1.01, "LDA": 1.0, "HSE06": 1.96}, "lattice_constants_A": {"r²SCAN+rVV10": [5.184, 5.096, 5.098], "r²SCAN": [5.208, 5.109, 5.115], "PBEsol": [5.163, 5.085, 5.09], "LDA": [5.103, 5.045, 5.049], "HSE06": [5.189, 5.098, 5.108]}, "share_of_Hf_and_Zr_with_eight_bonds_of_those_that_vacancies_allow": {"r²SCAN+rVV10": 0.98, "r²SCAN": 0.52, "PBEsol": 0.57, "LDA": 0.98, "HSE06": 0.52}, "what_explains_them_in_r²SCAN+rVV10": {"volume_per_cation_site_A3": 33.67, "density_g_per_cm3": 5.997, "by_element": {"Sr": {"coordination": 6.9, "bond_A": 2.447, "bader_charge_e": 1.59, "mean_born_charge_e": 2.6, "shift_against_O_pm_per_MV_per_cm": 2.33}, "Zr": {"coordination": 6.4, "bond_A": 2.151, "bader_charge_e": 2.62, "mean_born_charge_e": 5.32, "shift_against_O_pm_per_MV_per_cm": 2.25}, "O": {"coordination": 3.3, "bond_A": 2.154, "bader_charge_e": -1.36, "mean_born_charge_e": -2.74}}, "largest_shear_stress_that_the_held_shape_leaves_GPa": 0.6, "anions'_mean_tetragonal_shift_along_a_b_c_A": [0.25, 0.01, 0.01], "vacancies'_and_guest_anions'_sites": [{"what": "anion vacancy", "bonded_sites": ["Sr", "Zr", "Zr", "Zr"], "nearest_dopant_A": 2.1, "nearest_vacancy_A": 4.4}, {"what": "anion vacancy", "bonded_sites": ["Zr", "Zr", "Zr", "Zr"], "nearest_dopant_A": 4.0, "nearest_vacancy_A": 4.4}, {"what": "anion vacancy", "bonded_sites": ["Zr", "Zr", "Zr", "Zr"], "nearest_dopant_A": 4.3, "nearest_vacancy_A": 5.7}], "effective_polar_frequency_per_cm": 210, "ions'_part_of_the_permittivity_33": {"linear": 54.7, "between fields of ±1 MV/cm": 53.9}}}, "monoclinic (P2₁/c)": {"mean_static_permittivity": {"r²SCAN+rVV10": 20.3, "r²SCAN": 20.6, "PBEsol": 21.7, "LDA": 21.0, "HSE06": 19.6}, "static_permittivity's_principal_values": {"r²SCAN+rVV10": [16.6, 21.2, 23.1], "r²SCAN": [17.0, 21.5, 23.3], "PBEsol": [17.7, 22.2, 25.1], "LDA": [17.0, 21.1, 25.0], "HSE06": [16.5, 20.3, 21.9]}, "mean_optical_permittivity": {"r²SCAN+rVV10": 5.46, "r²SCAN": 5.38, "PBEsol": 6.19, "LDA": 6.42, "HSE06": 4.87}, "Hill_bulk_and_shear_moduli_GPa": {"r²SCAN+rVV10": [149, 86]}, "gap_eV": {"r²SCAN+rVV10": 0.93, "r²SCAN": 0.98, "PBEsol": 0.66, "LDA": 0.56, "HSE06": 1.58}, "lattice_constants_A": {"r²SCAN+rVV10": [5.276, 5.126, 5.243], "r²SCAN": [5.319, 5.153, 5.237], "PBEsol": [5.284, 5.126, 5.222], "LDA": [5.223, 5.081, 5.194], "HSE06": [5.32, 5.153, 5.207]}, "what_explains_them_in_r²SCAN+rVV10": {"angles_deg": [90.0, 90.0, 98.7], "volume_per_cation_site_A3": 35.04, "density_g_per_cm3": 5.763, "by_element": {"Sr": {"coordination": 5.1, "bond_A": 2.45, "bader_charge_e": 1.52, "mean_born_charge_e": 2.56, "shift_against_O_pm_per_MV_per_cm": 0.63}, "Zr": {"coordination": 6.4, "bond_A": 2.138, "bader_charge_e": 2.6, "mean_born_charge_e": 5.16, "shift_against_O_pm_per_MV_per_cm": 0.58}, "O": {"coordination": 3.4, "bond_A": 2.14, "bader_charge_e": -1.35, "mean_born_charge_e": -2.67}}, "largest_shear_stress_that_the_held_shape_leaves_GPa": 0.5, "vacancies'_and_guest_anions'_sites": [{"what": "anion vacancy", "bonded_sites": ["Sr", "Zr", "Zr", "Zr"], "nearest_dopant_A": 2.2, "nearest_vacancy_A": 3.0}, {"what": "anion vacancy", "bonded_sites": ["Zr", "Zr", "Zr", "Zr"], "nearest_dopant_A": 6.0, "nearest_vacancy_A": 4.3}, {"what": "anion vacancy", "bonded_sites": ["Sr", "Zr", "Zr"], "nearest_dopant_A": 2.1, "nearest_vacancy_A": 3.0}], "effective_polar_frequency_per_cm": 346, "ions'_part_of_the_permittivity_33": {"linear": 15.9, "between fields of ±1 MV/cm": 15.9}}}}, "changes": {"from": "ZrO2 with Sr on 3.12% of the cation sites and compensating vacancies on 1.56% of the O sites, stress-free", "the polar phase's mean static permittivity": {"r²SCAN+rVV10": 0.8, "r²SCAN": 0.7, "PBEsol": 1.0, "LDA": 1.4, "HSE06": 0.6, "methods_agree_on_the_sign": "yes"}, "the polar phase's e33, in C/m²": {"r²SCAN+rVV10": -0.29, "r²SCAN": -0.21, "PBEsol": -0.3, "LDA": -0.39, "HSE06": -0.13, "methods_agree_on_the_sign": "yes"}, "the polar phase's d33 with its plane clamped, in pm/V": {"r²SCAN+rVV10": -1.0, "r²SCAN": -0.73, "PBEsol": -1.1, "LDA": -1.39, "HSE06": -0.43, "methods_agree_on_the_sign": "yes"}, "the tetragonal phase's mean static permittivity": {"r²SCAN+rVV10": -5.3, "r²SCAN": -27.0, "PBEsol": -14.2, "LDA": 2.7, "HSE06": -45.1, "methods_agree_on_the_sign": "no"}, "the monoclinic phase's mean static permittivity": {"r²SCAN+rVV10": 0.4, "r²SCAN": 0.3, "PBEsol": 1.0, "LDA": 1.5, "HSE06": 0.1, "methods_agree_on_the_sign": "too close to tell"}}, "r²SCAN+rVV10_structure_of_the_polar_phase": {"cell_A": [[10.557, 0.0, 0.0], [0.0, 10.127, 0.0], [0.0, 0.0, 10.185]], "fractional_positions": {"Sr": "0.0002 0.0140 0.0041", "Zr": "0.9812 0.9894 0.5013; 0.0129 0.7590 0.7538; 0.0126 0.7571 0.2493; 0.9833 0.4866 0.9989; 0.9841 0.4923 0.4994; 0.0131 0.2590 0.7430; 0.0124 0.2665 0.2684; 0.7652 0.9887 0.7500; 0.7659 0.9899 0.2508; 0.7386 0.7623 0.0026; 0.7341 0.7578 0.5012; 0.7645 0.4900 0.7491; 0.7644 0.4915 0.2477; 0.7307 0.2555 0.0006; 0.7296 0.2556 0.4983; 0.4828 0.9900 0.0032; 0.4821 0.9870 0.5017; 0.5163 0.7559 0.7518; 0.5162 0.7582 0.2508; 0.4902 0.4956 0.9976; 0.4816 0.4920 0.4996; 0.5156 0.2560 0.7479; 0.5128 0.2568 0.2498; 0.2617 0.9859 0.7542; 0.2635 0.9882 0.2548; 0.2343 0.7574 0.9993; 0.2302 0.7565 0.5028; 0.2632 0.4936 0.7473; 0.2663 0.4943 0.2403; 0.2559 0.2637 0.9819; 0.2348 0.2538 0.4984", "O": "0.8631 0.8523 0.8707; 0.8816 0.8532 0.6243; 0.8661 0.8535 0.3779; 0.8759 0.8438 0.1317; 0.9336 0.5850 0.8203; 0.8150 0.5884 0.5697; 0.9346 0.5843 0.3183; 0.8162 0.5852 0.0663; 0.8643 0.3514 0.8739; 0.8820 0.3553 0.6221; 0.8617 0.3555 0.3755; 0.8885 0.3523 0.1246; 0.9245 0.0958 0.7924; 0.8093 0.0844 0.5575; 0.9357 0.0863 0.3136; 0.8043 0.0971 0.0791; 0.6133 0.8936 0.8767; 0.6308 0.8907 0.6262; 0.6142 0.8920 0.3764; 0.6318 0.8960 0.1260; 0.6807 0.6553 0.8207; 0.5653 0.6576 0.5697; 0.6839 0.6579 0.3200; 0.5678 0.6623 0.0708; 0.6095 0.3902 0.8725; 0.6326 0.3922 0.6235; 0.6104 0.3922 0.3738; 0.6358 0.3924 0.1242; 0.6757 0.1539 0.8229; 0.5627 0.1557 0.5723; 0.6775 0.1584 0.3204; 0.5569 0.1598 0.0725; 0.3697 0.8556 0.8762; 0.3814 0.8548 0.6285; 0.3646 0.8522 0.3771; 0.3860 0.8581 0.1269; 0.4315 0.5849 0.8179; 0.3178 0.5912 0.5690; 0.4329 0.5884 0.3160; 0.3190 0.5891 0.0677; 0.3828 0.3547 0.6274; 0.3549 0.3593 0.3701; 0.3901 0.3568 0.1133; 0.4146 0.1079 0.8382; 0.3138 0.0878 0.5761; 0.4275 0.0921 0.3262; 0.2975 0.0887 0.0757; 0.1259 0.8829 0.8706; 0.1301 0.8944 0.6254; 0.1144 0.8904 0.3773; 0.1427 0.8761 0.1351; 0.1808 0.6544 0.8224; 0.0648 0.6587 0.5744; 0.1787 0.6459 0.3308; 0.0725 0.6441 0.0774; 0.1241 0.3906 0.8745; 0.1341 0.3949 0.6135; 0.1355 0.3614 0.1289; 0.1682 0.1506 0.8339; 0.0651 0.1600 0.5657; 0.1764 0.1605 0.3194"}}, "notes_on_the_results": {"doubts": ["In r²SCAN, PBEsol and HSE06 the tetragonal cell has distorted with the cell's own period, and only 52 to 57% of the Hf and Zr that could have eight bonds keep them. That can halve its permittivity. The other methods are in a less distorted form.", "The tetragonal phase's atoms moved further after its cell was relaxed, which leaves a stress of 0.8 GPa in r²SCAN and 1.0 GPa in PBEsol.", "In LDA the monoclinic phase's gap is under 0.6 eV, where a functional's error in the gap can weigh heavily on the responses."]}, "run_times": ["one phase's search with PET-MAD, and its r²SCAN+rVV10 relaxations in our DFT code, 3 runs (95 atoms): 446 to 555 s each on 4 vCPUs (AMD EPYC).", "one phase's search with PET-MAD, and its r²SCAN+rVV10 relaxations in our DFT code, 3 runs (95 atoms): 570 to 1,305 s each on 8 vCPUs (AMD EPYC, Intel Xeon).", "r²SCAN+rVV10 single points in our DFT code with a vacancy on each distinct site, and relaxations with steps from PET-MAD, 6 runs (93 to 94 atoms): 1,402 to 3,961 s each on 8 vCPUs (AMD EPYC, Intel Xeon).", "r²SCAN+rVV10 relaxations and responses to fields and strains, for 3 phases, in our DFT code (93 atoms): 3,631 s on 16 vCPUs (Intel Xeon).", "the phases relaxed again in r²SCAN, in our DFT code, with steps from PET-MAD (93 atoms): 635 s on 8 vCPUs (Intel Xeon).", "r²SCAN relaxations and responses to fields and strains, for 3 phases, in our DFT code (93 atoms): 3,611 s on 16 vCPUs (Intel Xeon Platinum 8488C).", "the phases relaxed again in PBEsol, in our DFT code, with steps from PET-MAD (93 atoms): 357 s on 8 vCPUs (Intel Xeon).", "PBEsol relaxations and responses to fields and strains, for 3 phases, in our DFT code (93 atoms): 2,000 s on 16 vCPUs (Intel Xeon).", "the phases relaxed again in LDA, in our DFT code, with steps from PET-MAD (93 atoms): 429 s on 8 vCPUs (AMD EPYC).", "LDA relaxations and responses to fields and strains, for 3 phases, in our DFT code (93 atoms): 1,523 s on 16 vCPUs (AMD EPYC).", "HSE06 relaxations and responses to fields and strains, for 3 phases, in our DFT code (93 atoms): 418 s on one H100."]}